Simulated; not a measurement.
{"formula": "LiInMo3O8", "space_group": "P3m1", "property": "band gap", "method": {"name": "HSE06, without phonons or spin–orbit coupling, but for the values that name the coupling", "program": "our DFT code", "known_error": "In our tests on 25 oxides of early transition metals to which it gave 2 to 4 eV, HSE06 missed the measured gap, mostly an edge of absorption, by 0.4 eV on average, and was usually too wide."}, "notes": ["The remaining notes are on the crystal's structure and ground state.", "In r²SCAN+U, our DFT code puts Mo₂O₃, of which our lists have no measured sample, 0.2 eV per Mo below a mixture of Mo and MoO₂, with the metal at its fitted energy. VASP, whose U acts on other orbitals, puts it 0.1 eV above. So the energy of a reaction in which trivalent Mo changes its valence is unsure by a few tenths of an eV per Mo, which can bear on the energy above the hull.", "A U works against bonds between atoms of Mo or W, and favours moments in their place. There are such bonds in this crystal, whose energy above the hull may therefore be much too high, unless the competing phases have them too."], "structure": {"cell": {"a": 5.746, "c": 5.012}, "sites": [["Li", "1a", 0, 0, 0], ["In", "1b", "1/3", "2/3", 0.0326], ["Mo", "3d", 0.8131, 0.1869, 0.5546], ["O", "1a", 0, 0, 0.3607], ["O", "1c", "2/3", "1/3", 0.8363], ["O", "3d", 0.1585, 0.8415, 0.7795], ["O", "3d", 0.5004, 0.4996, 0.3175]], "relaxed_in": "r²SCAN+U (U = 2.7 eV on Mo)", "starting_structure": "a calculated one from the Materials Project"}, "values": {"band_gap_eV": 2.68, "gap_type": "direct", "valence_top_at": "M", "conduction_bottom_at": "M", "least_direct_gap_eV": 2.68, "band_gap_with_spin_orbit_eV": 2.68}, "ground_state": {"method": "r²SCAN+U", "program": "our DFT code", "energy_above_hull_meV_per_atom": 72, "band_gap_eV": 2.22, "magnetic_order": "none"}, "notes_on_the_results": {"notes": ["Spin–orbit coupling doesn't change the gap in r²SCAN on this structure, and so is taken not to change HSE06's."]}, "run_times": {"this_property": ["Our DFT code, HSE06 single point with band energies (13 atoms, 80 k-points, bands at 6 k-points): 29 s on 16 vCPUs (AMD EPYC).", "Our DFT code, r²SCAN single point, 2 runs (13 atoms): 7 s (80 k-points) and 16 s (384 k-points) on 4 vCPUs (AMD EPYC).", "Our DFT code, r²SCAN single point with band energies, 3 runs (13 atoms, 80 k-points): from 6 s (bands at 15 k-points) to 18 s (bands at 78 k-points) on 4 vCPUs (AMD EPYC), summing to 33 s.", "Our DFT code, r²SCAN+SOC single point with band energies (13 atoms, 80 k-points, with a search for the band edges over many further k-points): 19 s on 16 vCPUs (AMD EPYC).", "Together these used 17 vCPU-minutes.", "Of these, the runs added for a hybrid functional (methods run: HSE06) used 7.7 vCPU-minutes.", "Of these, the runs added for a study of the band edges with spin–orbit coupling (methods run: r²SCAN, r²SCAN+SOC) used 8.8 vCPU-minutes.", "A calculation may also rest on runs that weren't added for it."]}}